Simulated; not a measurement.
{"formula": "C5H4BrNO", "space_group": "Pna2_1", "property": "refractive index and optical absorption", "method": {"name": "r²SCAN+rVV10 by independent particles, moved to HSE06's gap, without excitons, local fields, phonons or spin–orbit coupling", "program": "dft", "known_error": "In our tests on three crystals of molecules or rare-gas atoms the refractive index was 6 to 9% too high, partly because their relaxed cells are denser than the measured ones."}, "notes": ["Local fields, which are strong in a molecule or a molecular ion, would lower the index most along its bonds, and can halve the birefringence, though they hardly changed a carbonate's.", "The onsets rest on HSE06's gap, which is too narrow in such crystals, and leave out excitons, which lower a real edge and so take back much of that error, or reverse it. In our two tests, that gap lay 0.3 and 0.4 eV above the measured edge of absorption.", "Coordinates of k are in the reciprocal axes of the conventional cell.", "The remaining notes are on the crystal's structure and ground state.", "In a crystal of molecules, the gap in r²SCAN+rVV10 was typically 35 to 45% narrower than by G₀W₀ in our tests."], "values": {"refractive_index_at_long_wavelengths": 1.81, "electronic_permittivity": 3.29, "refractive_index_at_589_nm": 1.87, "refractive_index_at_589_nm_by_polarisation": {"along a": 1.91, "along b": 2.0, "along c": 1.67}, "birefringence_at_long_wavelengths": 0.287, "birefringence_at_589_nm": 0.326, "abbe_number": 21, "onset_of_direct_absorption_at_1_per_μm_eV": 4.46, "onset_above_band_gap_eV": 0.01, "onset_of_direct_absorption_at_10_per_μm_eV": 4.47, "direct_absorption_at_589_nm_per_μm": 0, "efficiency_of_an_ideal_solar_cell_0.5_μm_thick_by_direct_absorption_percent": 0.0}, "structure": {"cell": {"a": 11.43, "b": 12.667, "c": 3.832}, "sites": [["C", "4a", 0.0586, 0.1108, 0], ["C", "4a", 0.1104, 0.2669, 0.259], ["C", "4a", 0.1745, 0.0858, 0.9348], ["C", "4a", 0.2305, 0.2499, 0.2077], ["C", "4a", 0.2391, 0.656, 0.5385], ["H", "4a", -0.0132, 0.0599, 0.923], ["H", "4a", 0.1093, 0.8004, 0.7591], ["H", "4a", 0.1475, 0.6392, 0.4898], ["H", "4a", 0.1975, 0.0122, 0.8078], ["O", "4a", 0.193, 0.8207, 0.8212], ["N", "4a", 0.0283, 0.2007, 0.1607], ["Br", "4a", 0.0613, 0.3943, 0.4776]], "relaxed_in": "r²SCAN+rVV10", "starting_structure": "a measured one from the Crystallography Open Database"}, "ground_state": {"method": "r²SCAN+rVV10", "program": "dft", "energy_above_hull_meV_per_atom": 320, "magnetic_order": "none"}, "notes_on_the_results": {"notes": ["Every transition is moved up by 0.84 eV, which makes the least direct gap 4.46 eV, as in HSE06. That is also its band gap, to within 0.02 eV.", "The transition across r²SCAN+rVV10's least direct gap, at the zone-boundary point k = (0, 0, 0.5), is weak: its Kane energy 2|p|²/m is 0.71 eV, as a mean over polarisations (0.00 along a, 2.1 along b and 0.00 along c). Several states lie at each end, and the Kane energy is summed over those at one end. The first transition at that point whose mean Kane energy is 1 eV or more lies 0.19 eV higher. But absorption is strong just above that gap, so the transition across the least direct gap doesn't describe the edge.", "The polarisations' onsets lie close together: their spread, from where one reaches 1 per μm to where all do, is 0.05 eV.", "Up to 11 eV, the mean ε₂, smoothed by 0.1 eV, has 5 peaks, of which the lowest in energy and the most prominent are 5.0 at 4.7 eV, 5.4 at 5.6 eV, 4.3 at 6.9 eV and 1.9 at 8.5 eV."]}, "run_times": {"this_property": ["HSE06 single point with band energies (48 atoms, 12 k-points, bands at 5 k-points): 82 s on 16 vCPUs (Intel Xeon).", "r²SCAN+rVV10 single point with independent-particle optics (48 atoms, 32 k-points, 211 bands, k·p interpolation between the k-points): 49 s on 16 vCPUs (Intel Xeon).", "r²SCAN+rVV10 single point with independent-particle optics (48 atoms, 32 k-points, 1 k-point for the optics, 77 empty bands): 45 s on 16 vCPUs (Intel Xeon).", "Together these used 47 vCPU-minutes."]}}